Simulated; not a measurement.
{"material": "amorphous Ga₈Te₈₀S₁₂", "nominal_atomic_percent": {"Ga": 8.0, "S": 12.0, "Te": 80.0}, "how_its_cells_were_made": "A learned potential (a NEP) cooled 6 melts of about 100 atoms (starting temperature 1200 K) at 0.7 K/ps, under 0.3 GPa, and another, PET-MAD, annealed them. VASP, in r²SCAN+rVV10 without spin, then relaxed each glass's atoms and volume at 0 K. The melts were cooled under a load, which was chosen to bring six trial glasses near their measured densities. So fast a quench leaves more disorder than a real glass has, and the composition may really crystallise or unmix.", "caution": "Some of these results are doubtful; see the notes after them.", "cell": "Number 6 of 6. One cell's values scatter about the glass's.", "atoms_in_the_cell": {"Ga": 8, "S": 12, "Te": 80}, "structure": {"method": "A learned potential's quench, last relaxed in r²SCAN+rVV10 by our DFT code.", "cubic_cell_side_angstrom": 15.047, "positions_angstrom": {"Ga": [[4.77, 6.45, 3.39], [14.49, 4.09, 3.49], [14.37, 6.8, 4.82], [0.37, 3.82, 0.1], [1.71, 6.77, 2.03], [2.15, 5.81, 5.53], [13.54, 6.62, 1.07], [0.27, 1.04, 2.11]], "S": [[1.25, 4.48, 2.17], [3.84, 6.91, 1.41], [1.65, 4.99, 13.63], [12.99, 5.88, 3.23], [0.24, 7.99, 0.88], [0.58, 1.6, 15.02], [13.38, 8.01, 6.39], [0.08, 4.73, 5.65], [13.41, 4.81, 14.79], [3.96, 4.8, 4.71], [13.63, 2.06, 3.3], [1.39, 7.62, 4.22]], "Te": [[14.51, 6.25, 10.84], [6.11, 12.47, 4.03], [10.52, 5.94, 12.84], [5.62, 8.56, 4.75], [14.52, 11.08, 2.17], [2.9, 13.06, 0.98], [3.93, 10.07, 13.31], [11.19, 10.43, 1.74], [11.44, 8.11, 0.26], [9.04, 1.03, 14.36], [3.86, 4.08, 13.67], [12.6, 13.83, 5.21], [0.17, 10.39, 11.28], [3.94, 13.91, 7.45], [10.91, 12.36, 14.43], [13.8, 13.73, 1.86], [4.34, 14.89, 11.66], [1.88, 8.32, 11.91], [10.6, 14.85, 1.57], [8.78, 10.42, 6.38], [9.04, 12.35, 4.1], [0.22, 14.31, 10.49], [11.25, 6.83, 6.55], [8.03, 4.16, 5.32], [4.03, 2.38, 2.25], [12.82, 4.65, 9.22], [5.77, 11.97, 14.71], [11.64, 0.26, 9.18], [5.8, 10.31, 2.34], [13.36, 9.03, 13.23], [10.82, 3.65, 11.15], [7.41, 5.93, 2.9], [7.66, 1.93, 3.56], [12.93, 12.86, 11.05], [2.98, 11.5, 9.3], [12.33, 1.92, 12.63], [12.75, 11.33, 8.22], [10.35, 13.27, 7.62], [9.6, 8.22, 4.89], [11.34, 8.17, 9.7], [1.64, 4.95, 9.71], [8.6, 2.22, 7.56], [7.32, 14.78, 1.16], [5.61, 6.25, 7.77], [5.4, 8.61, 9.35], [8.5, 8.74, 9.22], [10.4, 2.21, 2.98], [13.42, 13.66, 13.99], [7.4, 8.2, 14.76], [8.0, 10.67, 13.63], [2.38, 6.94, 7.91], [10.25, 4.41, 0.18], [13.13, 11.11, 5.34], [4.86, 0.76, 0.2], [5.46, 3.78, 9.29], [7.26, 2.76, 12.49], [3.09, 12.29, 5.12], [1.99, 12.07, 13.58], [9.07, 12.11, 9.93], [14.41, 14.01, 7.44], [8.32, 5.98, 8.72], [14.89, 1.69, 7.2], [11.39, 2.22, 7.17], [4.53, 6.4, 11.93], [3.47, 2.61, 7.81], [11.17, 9.98, 11.83], [2.34, 0.75, 3.67], [5.22, 1.13, 6.25], [2.84, 2.12, 11.86], [4.1, 10.06, 6.93], [14.25, 1.95, 10.01], [2.3, 10.78, 2.49], [7.21, 6.63, 12.5], [6.58, 13.01, 8.41], [5.49, 11.63, 10.64], [7.49, 4.23, 0.67], [6.64, 0.94, 10.5], [8.55, 14.9, 5.65], [0.28, 10.26, 8.41], [9.23, 13.98, 12.36]]}}, "density": {"method": "The volume that VASP's r²SCAN+rVV10 gave after the learned potential's quench.", "known_error": "It was about 4% under the measured density in 32 chalcogenide glasses and films.", "g_per_cm3": 5.43}, "thermal_conductivity": {"method": "Calculated by the harmonic theory of Allen and Feldman, in r²SCAN+rVV10 without spin, by our plane-wave PAW DFT code. That relaxed the cell's atoms again at its volume, to 0.003 eV/Å, and found its force constants by perturbation theory, at 420 eV and Γ. They were interpolated to 4×4×4 wavevectors. The long-ranged forces of the Born charges are left out in this cell, where the filled and empty levels at that k-point, which may be a defect's, lie within 0.5 eV, and the levels there are smeared by 0.05 eV. A mode's diffusivity sums its couplings to the others by the heat flux, and we gave that sum's delta function a Gaussian's standard deviation of 0.29 meV, which is four spacings of the lower half of the modes. The modes have Bose–Einstein statistics, and the structure is frozen at every temperature. Anharmonicity, the long free paths of sound waves, any electrons' heat and a film's interfaces are left out.", "known_error": "It usually reads low, and it failed its check on changes. For about 35 chalcogenide glasses and films at room temperature, it gave a median of about 0.75 of the measured value, and 0.6 to 1.15 for eight in ten. Most bulk selenides read about 0.7, as did Ge₂Sb₂Te₅, the best-measured film, while one laboratory's films and two Te-rich glasses mostly read high. It followed the changes among bulk Ge–Ga–Se glasses, but among like tellurides it did worse than assuming none. Other temperatures are unchecked, and many such glasses soften or crystallise below 600 K.", "at_300_k_w_per_m_k": 0.141, "along_x_y_and_z_at_300_k_w_per_m_k": [0.14, 0.147, 0.137], "by_temperature_w_per_m_k": {"100 K": 0.133, "150 K": 0.138, "200 K": 0.14, "250 K": 0.141, "300 K": 0.141, "400 K": 0.142, "500 K": 0.142, "600 K": 0.142}}, "notes_on_the_results": {"caution": ["Some or all of this glass's cells have partly unmixed, into domains about as wide as a cell. So the values can depend on the cell's size, and needn't be a uniform glass's. "]}, "run_times": ["r²SCAN+rVV10 relaxation, perturbation theory and Allen–Feldman sums in our DFT code (100 atoms): 4,132 s on 16 vCPUs (AMD EPYC)."]}